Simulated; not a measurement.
{"material": "amorphous B₆₂La₂₄Si₇Ti₇ oxide", "family": "silicate glasses and oxynitrides", "design": {"base": "B", "second": "Ti", "second_percent": 7, "third": "Si", "third_percent": 7, "fourth": "La", "fourth_percent": 24, "nitrogen": 0}, "nominal_atomic_percent": {"B": 24.12, "La": 9.34, "O": 61.09, "Si": 2.72, "Ti": 2.72}, "method": "One cell of this glass, which learned potentials quenched from the melt and DFT then relaxed. One cell's values scatter about the glass's. Springs kept the hot anions from pairing. So fast a quench leaves more disorder than a real glass has, and the composition may really crystallise or unmix. VASP then calculated the cells in r²SCAN+rVV10 at one k-point, without spin. A learned potential proposes how the ions follow a strain or a field, and directions in which it slides are pinned. That can leave one cell's modulus a fifth too high. The moduli are Voigt's averages, an upper bound. Neighbours are counted within 1.32 times the cation's usual distance to its three nearest anions, and their means are over the cations. The mean bond length averages each kind of bond's median. The formation energy is from the elements' crystals and molecules, with no correction. The electrons' responses are plain r²SCAN's. The spectrum is of independent electrons on a finer mesh, with the empty bands raised by HSE06's shift. Tauc's line is fitted where α is 30,000 to 200,000 per cm, and no gap is given where it ends well below the cells' lowest transitions. The index is at 633 nm, from ε∞ in a finite field, with that spectrum's dispersion.", "check_against_measurements": {"summary": "Against measurements on dense films and bulk glasses of oxides and oxynitrides, this method's mean error, and its root-mean-square error in a change, were: density 1% low and 5% (45 cases); Young's modulus 18% low and 21% (29 cases); index 1% high and 3% (34 cases); dielectric constant κ 3% low and 37% (76 cases); Tauc gap 13% low and 23% (31 cases, and 1 with no value). Over amorphous materials of all sorts, they were 1% high and 2% for 50 bond lengths, and 1% high and 13% for 53 coordination numbers. No formation energy or thermal conductivity was compared.", "properties": {"density": {"bar": "met", "least_change_taken_as_resolved": "12%"}, "Young's modulus": {"bar": "missed, with an error in a change of 21% (23% among films), against a bar of 11% and 64% for predicting no change", "least_change_taken_as_resolved": "26%"}, "refractive index": {"bar": "missed, with an error in a change of 4.1% among films, against a bar of 3.5% and 19% for predicting no change", "least_change_taken_as_resolved": "7%"}, "dielectric constant κ": {"bar": "missed, with an error in a change of 37% (45% among films), against a bar of 15% and 90% for predicting no change", "least_change_taken_as_resolved": "57%"}, "Tauc gap": {"bar": "missed, with an error in a change of 23%, against a bar of 9% and 39% for predicting no change", "least_change_taken_as_resolved": "26%"}, "mean bond length": {"bar": "missed, with an error in a change of 2.7% among films, against a bar of 2% and 22% for predicting no change", "least_change_taken_as_resolved": "4%"}, "mean coordination number": {"bar": "missed, with an error in a change of 13% (15% among films), against a bar of 10% and 69% for predicting no change", "least_change_taken_as_resolved": "17%"}}}, "atoms_in_the_cell": {"B": 24, "La": 10, "O": 61, "Si": 2, "Ti": 3}, "density_g_per_cm3": 3.702, "youngs_modulus_gpa": 72.485, "mean_coordination": 4.641, "mean_bond_length_angstrom": 1.963, "formation_energy_ev_per_atom": -2.994, "bulk_modulus_gpa": 66.423, "shear_modulus_gpa": 27.496, "failures": [], "structure_from_the_learned_potential": {"cubic_cell_side_angstrom": 10.868, "positions_angstrom": {"B": [[2.354, 8.285, 1.915], [3.699, 7.021, 6.315], [10.711, 10.167, 10.665], [4.827, 9.968, 9.446], [8.715, 10.403, 4.03], [0.276, 6.064, 7.485], [7.672, 4.552, 9.987], [9.624, 5.863, 9.508], [2.036, 2.806, 10.056], [7.111, 10.574, 10.734], [3.711, 6.75, 0.576], [5.215, 6.327, 4.652], [9.119, 5.781, 4.294], [8.284, 2.057, 10.266], [0.109, 5.463, 0.51], [1.613, 4.11, 6.687], [9.347, 1.88, 7.847], [7.366, 2.729, 6.774], [0.409, 10.332, 4.477], [5.404, 1.513, 2.411], [2.556, 5.176, 0.06], [0.693, 3.764, 2.359], [10.782, 10.832, 8.364], [7.131, 8.788, 7.25]], "La": [[5.188, 2.278, 9.477], [5.96, 8.957, 2.154], [3.873, 3.792, 2.507], [2.378, 0.975, 6.914], [5.332, 6.682, 8.711], [0.97, 6.339, 4.355], [1.827, 8.046, 9.204], [9.533, 8.381, 1.907], [5.982, 0.748, 5.302], [10.146, 2.45, 4.738]], "O": [[9.665, 6.896, 3.699], [7.897, 9.496, 3.457], [0.872, 0.652, 4.866], [7.275, 0.975, 10.225], [7.521, 7.115, 1.604], [10.427, 6.511, 8.635], [6.829, 9.718, 6.474], [0.559, 6.971, 6.578], [1.066, 10.166, 8.105], [8.781, 2.649, 6.807], [5.566, 0.247, 2.842], [3.044, 7.434, 5.18], [1.196, 7.791, 2.362], [0.157, 8.875, 10.773], [3.201, 9.11, 2.675], [5.119, 6.958, 0.777], [5.614, 2.469, 3.445], [4.845, 1.968, 1.253], [8.394, 0.632, 4.736], [10.011, 4.872, 4.826], [0.088, 0.169, 0.855], [3.255, 7.11, 7.551], [10.107, 10.122, 3.754], [2.671, 2.327, 8.992], [9.073, 2.147, 9.092], [6.801, 5.529, 10.452], [5.37, 7.287, 3.782], [10.288, 0.92, 7.456], [4.994, 4.947, 4.458], [6.741, 3.395, 5.732], [1.222, 5.632, 10.632], [7.384, 3.288, 10.305], [9.118, 2.076, 0.555], [1.2, 2.899, 6.275], [7.909, 9.889, 0.686], [7.332, 7.846, 8.065], [10.114, 10.696, 9.538], [0.313, 2.443, 2.146], [2.784, 4.674, 6.199], [2.726, 3.745, 0.021], [2.916, 7.966, 0.667], [4.495, 0.212, 8.746], [0.774, 2.408, 10.443], [5.845, 9.962, 10.455], [8.654, 4.989, 9.12], [0.779, 4.791, 7.574], [5.086, 4.351, 7.982], [1.571, 4.021, 3.332], [3.096, 5.683, 1.375], [6.649, 1.92, 7.556], [7.766, 5.591, 4.325], [4.198, 8.78, 9.247], [8.364, 3.14, 3.322], [6.153, 4.754, 2.047], [3.807, 10.372, 5.416], [9.806, 6.019, 0.023], [1.158, 9.205, 4.754], [5.019, 6.562, 6.096], [4.212, 2.325, 6.127], [0.047, 4.781, 1.679], [3.445, 6.063, 10.128]], "Si": [[6.464, 6.032, 1.139], [10.667, 1.78, 0.719]], "Ti": [[6.997, 4.019, 3.766], [4.613, 4.042, 6.275], [2.952, 9.149, 4.508]]}}, "structure_relaxed_by_dft": {"cubic_cell_side_angstrom": 10.82, "positions_angstrom": {"B": [[2.337, 8.266, 1.892], [3.262, 6.299, 6.438], [10.541, 10.124, 10.536], [4.78, 9.939, 9.29], [8.823, 10.334, 4.109], [0.145, 6.124, 7.32], [7.572, 4.583, 9.876], [9.538, 5.847, 9.407], [2.013, 2.773, 10.031], [7.023, 10.557, 10.647], [3.666, 6.723, 0.632], [5.054, 6.344, 4.813], [9.017, 5.801, 4.233], [8.212, 2.102, 10.197], [0.08, 5.417, 0.464], [1.658, 4.188, 6.613], [9.356, 1.988, 7.804], [7.391, 2.789, 6.73], [0.604, 10.179, 4.508], [5.397, 1.535, 2.416], [2.53, 5.137, 0.1], [0.653, 3.748, 2.352], [10.759, 0.052, 8.283], [7.282, 8.788, 7.328]], "La": [[5.14, 2.258, 9.456], [5.957, 8.944, 2.181], [3.818, 3.781, 2.538], [2.494, 0.91, 6.818], [5.221, 6.678, 8.618], [0.883, 6.41, 4.209], [1.748, 8.001, 9.148], [9.487, 8.429, 1.877], [6.112, 0.663, 5.281], [10.229, 2.472, 4.756]], "O": [[9.535, 6.921, 3.617], [7.894, 9.544, 3.505], [0.942, 0.604, 4.89], [7.221, 1.0, 10.134], [7.468, 7.106, 1.614], [10.365, 6.494, 8.561], [7.167, 9.772, 6.569], [0.295, 7.05, 6.411], [1.089, 10.186, 8.068], [8.797, 2.769, 6.766], [5.546, 0.262, 2.837], [2.861, 7.093, 5.33], [1.108, 7.886, 2.265], [10.82, 8.822, 10.626], [3.285, 8.881, 2.716], [5.056, 6.951, 0.922], [5.628, 2.486, 3.451], [4.827, 1.994, 1.262], [8.554, 0.668, 4.762], [9.929, 4.901, 4.747], [10.782, 0.147, 0.811], [2.996, 6.745, 7.701], [10.179, 9.876, 3.915], [2.658, 2.292, 8.971], [9.027, 2.208, 9.044], [6.721, 5.579, 10.357], [5.117, 7.522, 4.166], [10.327, 1.065, 7.403], [4.959, 5.019, 4.354], [6.749, 3.515, 5.722], [1.206, 5.576, 10.545], [7.294, 3.321, 10.225], [9.024, 2.133, 0.55], [1.424, 2.938, 6.209], [7.801, 9.873, 0.674], [7.294, 7.799, 8.111], [10.004, 10.691, 9.402], [0.278, 2.42, 2.14], [2.866, 4.839, 6.218], [2.701, 3.698, 0.082], [2.864, 7.948, 0.621], [4.505, 0.226, 8.551], [0.74, 2.389, 10.401], [5.752, 9.954, 10.35], [8.544, 5.007, 8.996], [0.694, 4.852, 7.335], [5.122, 4.252, 8.005], [1.514, 3.996, 3.352], [2.99, 5.685, 1.457], [6.677, 1.93, 7.457], [7.66, 5.626, 4.273], [4.132, 8.759, 9.081], [8.37, 3.145, 3.337], [6.146, 4.705, 1.972], [4.044, 10.138, 5.437], [9.721, 5.945, 10.796], [1.489, 9.137, 4.693], [4.866, 6.255, 6.242], [4.262, 2.351, 6.024], [0.039, 4.765, 1.654], [3.488, 5.984, 10.179]], "Si": [[6.426, 6.023, 1.109], [10.564, 1.777, 0.712]], "Ti": [[6.978, 4.027, 3.678], [4.854, 3.999, 6.252], [3.321, 8.76, 4.594]]}}, "run_times": ["melt and quench on the learned potential PET-MAD-S 1.6, 6 runs (100 to 103 atoms): 4,865 to 5,686 s each on 4 vCPUs (Intel Xeon).", "r²SCAN+rVV10 relaxation in VASP, 6 runs (100 to 103 atoms): 329 to 1,357 s each on 16 vCPUs (AMD EPYC, Intel Xeon).", "r²SCAN response to a field in VASP, 4 runs (100 to 103 atoms): 1,476 to 2,745 s each on 16 vCPUs (AMD EPYC).", "r²SCAN response to a field in VASP (again, by damped steps, as the Born charges had missed their sum rule) (103 atoms): 1,845 s on 16 vCPUs (AMD EPYC).", "r²SCAN+rVV10 force constants in VASP, 4 runs (100 to 103 atoms): 649 to 1,049 s each on 16 vCPUs (AMD EPYC).", "r²SCAN+rVV10 elastic constants in VASP, 6 runs (100 to 103 atoms): 1,065 to 3,236 s each on 16 vCPUs (AMD EPYC).", "HSE06 levels in VASP, 4 runs (100 to 103 atoms): 230 to 300 s each on 16 vCPUs (AMD EPYC).", "r²SCAN optical spectrum in VASP, 4 runs (100 to 103 atoms): 559 to 912 s each on 16 vCPUs (AMD EPYC, Intel Xeon)."]}